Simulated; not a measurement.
{"formula": "In2TeO6", "space_group": "P321", "property": "point defect", "of": {"defect": "In vacancy", "site": ["In", "3f", 0.7065, 0, 0.5]}, "method": {"name": "r²SCAN supercell at one k-point, searched from several starting structures in PBEsol, corrected for its size, and set against HSE06's band edges", "program": "VASP 6.6.1, with our DFT code for the band edges and the permittivity, and pydefect 0.10.1 for the correction", "known_error": "This sort of defect wasn't checked systematically, but donors' levels deeper than 0.1 eV were 0.4 eV from measured ones on average, and anion vacancies' 0.6 eV, and localised holes were up to 0.8 eV too deep; formation energies were 0.5 eV off for Schottky and Frenkel pairs, nearly all in halides, and a like calculation of neutral oxygen vacancies was 0.8 eV off."}, "notes": ["At a charge of −1 or above, the vacancy's holes can bond the anions around it in many ways. So further starting structures brought those anions together, or moved one towards the empty site. The most promising new structures, if any, were also relaxed in r²SCAN, and count where it finds them clearly lower. A still lower one isn't ruled out.", "O₂ is taken as no richer than at 1000 K and 1 bar, and all else is at 0 K.", "The remaining notes are on the crystal's structure and ground state.", "The gap of an oxide of Zn, Cd, In or tetravalent Sn in r²SCAN is often half the real one."], "caution": "Some of these results are doubtful; see the notes after them.", "values": {"host_band_gap_eV": 3.09, "stable_charges": null, "transition_levels": [{"charges": "-1/-2", "above_valence_band_eV": null, "below_conduction_band_eV": null}, {"charges": "-2/-3", "above_valence_band_eV": 2.42, "below_conduction_band_eV": 0.67, "kind": "hole localised at the defect"}], "formation_energy_with_fermi_level_at_valence_band_top_eV": {"+1": 5.36, "-1": null, "-2": 10.13, "-3": 12.55}, "formation_energy_with_fermi_level_in_mid_gap_eV": null, "growth_for_these_energies": {"favours_the_defect": "most", "chemical_potentials_from_elements_at_0_K_eV": {"In": -3.33}, "in_equilibrium_with": ["O₂ gas at 1000 K and 1 bar", "solid TeO₂ from the Materials Project"]}, "opposite_growth": {"chemical_potentials_from_elements_at_0_K_eV": {"In": -2.23}, "in_equilibrium_with": ["solid In₂O₃ from the Materials Project", "solid In₂(TeO₃)₃ from the Materials Project"], "adds_to_formation_energy_eV": 1.1}, "unpaired_electrons": {"-2": 1, "-3": 0}}, "structure": {"cell": {"a": 8.923, "c": 4.845}, "sites": [["In", "3e", 0.3698, 0, 0], ["In", "3f", 0.7065, 0, 0.5], ["Te", "1a", 0, 0, 0], ["Te", "2d", "1/3", "2/3", 0.4913], ["O", "6g", 0.0864, 0.2059, 0.2194], ["O", "6g", 0.1285, 0.5887, 0.2677], ["O", "6g", 0.2206, 0.46, 0.7148]], "relaxed_in": "r²SCAN", "starting_structure": "a calculated one from the Materials Project"}, "ground_state": {"method": "r²SCAN", "program": "our DFT code", "energy_above_hull_meV_per_atom": 0, "magnetic_order": "none"}, "notes_on_the_results": {"notes": ["Charges from +3 to −3 were calculated, in a supercell of 81 atoms whose images lie 10.2 Å apart. There, at one mean-value k-point, away from Γ, VASP relaxed 64 defect structures with PBEsol, and then, with r²SCAN, the best at each charge that the defect held. A relaxation stops, often at its first step in the second functional, once it is predicted to gain under 4 meV more in the first or 8 meV in the second, and that gain is counted. One that runs out of steps may have up to 50 meV left. The size correction (after Kumagai and Oba) uses a static permittivity of 11.3 to 11.7 by axis. Of two sites it is on the one that is lowest at a charge of −3, by 0.12 eV in PBEsol. Its other charges were started only there, and on another site its levels may differ.", "Aligned by the mean electrostatic potential, HSE06's valence-band top lies 0.82 eV below r²SCAN's, and its conduction-band bottom 0.24 eV above r²SCAN's, whose gap is 2.03 eV with the supercell's settings. These values leave out spin–orbit coupling, which hardly changes the ground state's gap. Unless it is said below, a deep level stays put while those edges move, so its depth changes by that edge's shift.", "The level (−1/−2) isn't given: a further hole may well be held like the one before it, but this method can't show how deeply. At the level (−2/−3) the hole is localised on a single O (one with 1 In and 1 Te neighbours). Its energy is taken from the orbital that it empties, in the distorted cell with that orbital filled, since r²SCAN would spread it out, and moves with the valence-band top from r²SCAN to HSE06.", "At a charge of −3, its 6 nearest O (at first 2.11 to 2.21 Å away) move about 0.05 Å outwards. At a charge of +1, with two unpaired electrons and 53% of the atoms' spin on one O, one O atom nearby moves 2.1 Å, into the empty site, and then has 1 O at 1.29 Å. At a charge of −2 the defect has the localised hole. 77% of its orbital is on one O, with 12% on another O nearby. The first O's bond to Te, of 1.86 Å, lengthens by 0.10 Å, and its bond to In, of 2.10 Å, lengthens by 0.12 Å.", "The following capture's numbers are only for information, and aren't settled, since the energy of one of its two charges isn't. At a charge of 0 the defect can capture a hole from the valence-band top, which frees 1.71 eV. The atoms then rearrange, by 14.2 amu^½ Å in mass-weighted distance, and give 1.08 eV to phonons, so the emission peaks at 0.63 eV. Of that relaxation, 0.24 eV is the correction for the cell's size, mostly for the ions' polarisation beyond it. The motion and its forces are only those within the cell. An atom moves by 1.5 Å or more, so that distance is too long if a like site lies nearer. By the forces that set off that motion, the phonons' mean energy is 19 meV, and so the Huang–Rhys factor is 58. That makes the band 0.33 eV wide at half its height in the cold, and 0.57 eV at 300 K. The two states' parabolas cross 0.09 eV up, which is the classical barrier to capture without light. Any error in HSE06's gap passes into these energies. This capture is at the level (+1/0), 1.71 eV above the valence-band top and 1.38 eV below the conduction-band bottom. That isn't among the levels above, since the state at a charge of 0 misses being stable by 0.12 eV where it comes nearest. In that state, with one unpaired electron and 90% of the atoms' spin on two O, its 6 nearest O (at first 2.11 to 2.21 Å away) move by up to 0.2 Å outwards and 0.3 Å inwards, and two O have formed a bond of 1.33 Å.", "These further numbers aren't settled. States at a charge of +2 and −1 aren't counted, since this method can't put a further, loosely held hole on the same footing as the trapped first one. If they are counted, then by r²SCAN's own states, at +3, +2, +1, 0, −1, −2 and −3, without the trapped one, (+2/+1) lies 1.01 eV above the valence-band top, (+1/−1) lies 1.49 eV below the conduction-band bottom and (−1/−2) lies 1.19 eV below the conduction-band bottom.", "With the Fermi level at the valence-band top, Te on In's site and a distant vacancy of Te together cost 5.6 eV less, so there this vacancy may turn into such a pair. By this method a hole also traps itself in the perfect crystal, by 0.70 eV, so no more than the rest of its depth binds it to the defect. Whether a charge more positive than −1 is stable isn't known, since that turns on an energy that this method can't give.", "These numbers aren't settled, and are only for information. The charges that came out stable are +1, −2 and −3. With the Fermi level at the valence-band top, the formation energy came out at 7.07 eV at a charge of 0 and 9.88 eV or less at −1. A bound isn't a run's energy, but that of the next charge with a weakly bound carrier added. Counted from the valence-band top, the runs put the level (+1/−2) at 1.59 eV. In mid-gap the formation energy came out at 6.91 eV.", "The size correction reaches 2.4 eV, so the energy at a charge of −3 is less sure. Each charge's spin was chosen at a k-point that splits degenerate levels, and in PBEsol unless another came close there, so a higher one may be the true one. Only the nearest neighbours are listed, so longer bonds may be left out. HSE06 often makes so wide a gap too narrow, by a few tenths of an eV or, in the widest, by over 2 eV, so levels may lie further from one edge or both than is given, and one just inside the true gap may be missed. The edges' error also passes into the formation energies of charged states, and of those with a shallow or localised carrier.", "The remaining notes are on the crystal's structure and ground state.", "An estimate puts this formula's other structure higher. It rests on a stored DFT result in our DFT code's r²SCAN+rVV10, shifted by a fit to the scale of our DFT code's r²SCAN. Only the shift depends on a structure that a learned potential relaxed."]}, "run_times": {"this_property": ["Our DFT code, r²SCAN single point (27 atoms, 36 k-points): 20 s on 4 vCPUs (Intel Xeon 6975P-C).", "Our DFT code, HSE06 single point with band energies (27 atoms, 36 k-points, bands at 1 k-point): 66 s on 16 vCPUs (AMD EPYC).", "Our DFT code, r²SCAN single point with band energies (27 atoms, 72 k-points, bands at 4 k-points): 27 s on 4 vCPUs (Intel Xeon 6975P-C).", "Our DFT code, r²SCAN DFPT Γ-point phonons, permittivity and Born charges with their ground state (27 atoms, 45 k-points, further k-points of its own for the field's response): 2.2 min on 16 vCPUs (AMD EPYC).", "pydefect, finite-size charge corrections, 80 runs: 2 to 4 s each on 4 vCPUs, summing to 3.1 min.", "Its runs, timed or not, include those on the perfect crystal, and any on an element, but not those behind its hull of competing phases."]}}